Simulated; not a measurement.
{"formula": "ZrMn4Ge6", "space_group": "Fmm2", "property": "magnetic moments under pressure", "method": {"name": "r²SCAN, from cells of slightly less and more volume with the shape and atoms relaxed, at 0 K", "program": "dft", "known_error": "In our tests of r²SCAN on three strongly magnetic metals, the net moment's fall with pressure was within 12% of the measured one in two of them, but three times too small in YFe₂, and in 29 crystals whose d ln m/d ln V was 1 or more, another meta-GGA found no magnetic order in half, and typically differed by a factor of two in the rest."}, "notes": ["r²SCAN can give V, Cr or Mn moments that are too large, or that the real metal lacks, and may then make it far too soft. In one test, on ten metals in which a third or more of the atoms were of those elements and had at least 1 μB, three bulk moduli were 24 to 43% below the measured ones, and the rest within 18%.", "The remaining notes are on the crystal's structure and ground state.", "r²SCAN can give a metal moments that are too large, or that the real one lacks, and can choose the wrong order."], "structure": {"cell": {"a": 8.876, "b": 8.989, "c": 8.814}, "sites": [["Zr", "4a", 0, 0, 0], ["Mn", "8c", 0, 0.1696, 0.4593], ["Mn", "8d", 0.167, 0, 0.6087], ["Ge", "8b", 0.25, 0.25, 0.0225], ["Ge", "8c", 0, 0.1921, 0.7337], ["Ge", "8d", 0.1728, 0, 0.3177]], "relaxed_in": "r²SCAN", "starting_structure": "a guess, made by putting other elements into a known structure and scaling its cell"}, "values": {"log_moment_slope_with_log_volume": 2.35, "hydrostatic_bulk_modulus_GPa": 97.8}, "ground_state": {"method": "r²SCAN", "program": "dft", "energy_above_hull_meV_per_atom": 248, "magnetic_order": "antiferromagnetic"}, "notes_on_the_results": {"notes": ["With 2% less and more volume (steps of 0.02 in ln V), and the shape and atoms relaxed, in the same magnetic order, the pressure changes by +2.09 and −1.82 GPa, which is a bulk modulus of 97.8 GPa. Each 1% of volume changes a by 0.34%, b by 0.35% and c by 0.31%.", "The integral of the spin density's size, which is 0.99 μB per atom, changes by −4.62% when squeezed and by +4.78% when stretched, so d ln m/d ln V is 2.35.", "The remaining notes are on the crystal's structure and ground state.", "The crystal's relaxation began in space group I-42m with 11 atoms in the primitive cell, and didn't keep that symmetry."]}, "run_times": {"this_property": ["r²SCAN relaxation in a fixed cell, 6 runs (22 atoms, 256 k-points, spin-polarised): from 74 s (4 steps) to 4.3 min (5 steps) on 16 vCPUs, summing to 19 min."]}}